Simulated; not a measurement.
{"property": "adsorption energy", "adsorbate": "CF4", "adsorbate_name": "carbon tetrafluoride", "adsorbate_formula": "CF4", "surface": "bare wurtzite ZnO(10-10)", "series": ["Adsorption of the fluoromethanes on bare wurtzite ZnO(10-10), changing the number of F", "Adsorption of the fluorocarbons on bare wurtzite ZnO(10-10), changing the carbon frame", "Adsorption of compounds of C on bare wurtzite ZnO(10-10), changing the ligands", "Adsorption of CF4 on the bare nonpolar faces of hexagonal semiconductors, changing the compound", "Adsorption of CF4 on bare oxides, changing the oxide", "Adsorption of CF4 on wurtzite ZnO(10-10), changing how the surface is ended"], "definition": "The energy of the slab with one adsorbate, less those of the relaxed clean slab and the free adsorbate, so that a negative one means binding. It has no zero-point, thermal or spin–orbit term.", "method": "Plane-wave PAW DFT, with a dipole correction and Gaussian smearing of 0.01 eV, extrapolated to none. r²SCAN+rVV10 relaxed the slabs at a cutoff of 570 eV with the Γ point. rev-vdW-DF2, RPBE-D3, HSE06-D3 and ωB97M-V are self-consistent single points on those structures, at 510 eV (570 for ωB97M-V). D3 is the dftd3 library's, with zero damping for RPBE and Becke–Johnson damping for HSE06. The free adsorbate is in a box, at Γ. The DFT code's cutoffs are the middle of a smooth edge, and its single points have its search for lower electronic states. The slab's runs have no spin, and that with the adsorbate was tested for a magnetic state.", "slab": "The slab was cut from the bulk crystal, with 4 bilayers, of which the lowest 2 are held. Its back is bare and relaxed. Its cell has 64 Zn and 64 O, and one adsorbate on one side, which is 0.75 per nm².", "search": "The learned potential PET-MAD with D3 and another learned potential proposed poses from 208 starts and 48 further moves. DFT took a few steps in 10 trials, and went on to relax 4. The search was for the whole molecule, and didn't look for its reactions, whose products may lie much lower. Starts were put in contact, so a barrier may lie between the gas and a structure here.", "known_errors": "Against 25 measured energies of small molecules on bare MgO, TiO₂ and ZnO, r²SCAN+rVV10 passed our check. It missed them by 0.12 eV on average (20% of their mean), always binding too strongly, and changes between like cases by 0.08 eV (23%). The other methods' errors in the energies were 9% in rev-vdW-DF2, 17% in RPBE-D3, 24% in HSE06-D3 and 19% in ωB97M-V. None of those adsorbates had F, so this case counts as unchecked. In 76 adsorptions of molecules on silicon and, less often, its oxide and nitride, mostly weak ones, the mean differences from our values corrected to CCSD(T) were 8% (0.05 eV) for r²SCAN+rVV10, 10% for rev-vdW-DF2, 12% for ωB97M-V, 15% for RPBE-D3 and 17% for HSE06-D3. In 70 random cases, two searches that were at least as thorough as this one differed by over 0.05 eV in five (by up to 1.2 eV, or about 50%), and in a sixth only one of them found a minimum with the molecule whole. So a lower structure is missed in a few per cent or more. In 25 cases, 1.3 to 2 times the area moved the energy by 0.02 eV on average (1%), and 0.19 at most. In 27 cases on nine crystalline faces, a slab half as thick again moved it by 0.01 eV on average (1%) and 0.08 at most, but on rutile TiO₂(110) the thickness moved it by up to 0.3 eV (12%).", "adsorption_energy_eV": {"r²SCAN+rVV10": -0.34, "rev-vdW-DF2": -0.2, "RPBE-D3": -0.15, "HSE06-D3": -0.22, "ωB97M-V": -0.31}, "agreement": "The 5 functionals agree on the sign. They span 0.19 eV, or 56% of r²SCAN+rVV10's value.", "in_r²SCAN+rVV10": {"geometry": {"about": "A bond here is a distance within 0.4 Å of the sum of two covalent radii, or 0.3 Å with H.", "binding": "No atom of it is within bonding distance of the surface, and it has no ordinary hydrogen bond.", "pair_that_comes_nearest_to_a_bond_ang": {"adsorbate F to surface Zn": 2.52}, "height_of_its_lowest_F_over_the_outermost_O_ang": 1.92, "its_most_changed_bonds_free_and_adsorbed_ang": {"C–F": [[1.324, 1.345], [1.324, 1.311], [1.324, 1.32], [1.324, 1.323]]}, "largest_move_in_the_slab_but_for_H_ang": {"Zn": 0.03}, "shortest_distance_to_its_periodic_images_ang": 8.5}, "parts_of_the_energy_eV": {"straining_the_slab": 0.0, "straining_the_adsorbate": 0.01, "joining_the_two_in_those_shapes": -0.35}, "rVV10's_term_within_the_whole_eV": -0.18, "bader_charges_e": {"net_on_the_adsorbate's_atoms": -0.02}, "dipole_of_the_free_adsorbate_debye": 0.0, "shift_of_the_vacuum_level_on_adsorption_eV": -0.16, "vibrations": {"about": "Harmonic and unscaled. The slab is fixed. Modes against the surface are rough, and those under 100 cm⁻¹ aren't listed.", "free_per_cm": [1242, 1238, 1238, 901, 623, 623, 623, 429, 429], "adsorbed_per_cm": [1270, 1239, 1167, 896, 623, 621, 614, 433, 425], "change_of_zero_point_energy_on_adsorption_eV": 0.01}, "structure": {"about": "In Å, from the slab's nearest atom, with z along the outward normal.", "cell_ang": [[12.903, 0.0, 0.0], [0.0, 10.392, 0.0], [0.0, 0.0, 26.0]], "adsorbate": ["C -0.44 -1.61 3.04", "F -0.06 -2.83 3.35", "F -0.54 -0.88 4.14", "F 0.49 -1.04 2.24", "F -1.60 -1.63 2.41"], "nearest_atoms_of_the_slab": ["Zn 0.00 0.00 0.00", "O -0.01 -3.38 0.32", "O 1.61 -0.81 -0.66", "Zn -1.62 -2.77 -0.51", "O -1.61 -0.81 -0.65", "O -3.23 -3.38 0.32", "Zn -3.22 0.00 -0.03", "Zn 1.60 -2.77 -0.50", "O -0.01 1.82 0.32", "Zn 3.22 0.01 -0.03"]}}, "orbital_levels_from_the_vacuum_eV": {"about": "A thin slab's edges differ from a thick crystal's, and may be those of either face. An empty level within 1.2 eV of the vacuum is left out.", "r²SCAN+rVV10": {"clean_slab_over_the_whole_zone": {"highest_filled": -5.9, "lowest_empty": -4.64}, "free_adsorbate": {"highest_filled": -10.92}, "with_the_adsorbate_on_the_mesh": {"highest_filled": -5.75, "lowest_empty": -4.48, "shares_of_those_on_the_adsorbate": [0.0, 0.01]}}, "HSE06": {"clean_slab_over_the_whole_zone": {"highest_filled": -6.7, "lowest_empty": -4.16}, "free_adsorbate": {"highest_filled": -12.25}, "with_the_adsorbate_on_the_mesh": {"highest_filled": -6.57, "lowest_empty": -4.01, "shares_of_those_on_the_adsorbate": [0.0, 0.01]}}}, "runs_below": "They are those on the slab with its adsorbate, and any that ran out of memory. The references' had like inputs, and are left out with their warnings. The first steps were stopped after six on purpose, which the DFT code can call a failure.", "run_times": ["relaxations with a learned potential, and not DFT (133 atoms): 24 s on one shared H100.", "search for poses with the learned potential PET-MAD-S 1.6.0 and D3 (133 atoms): 731 s on 16 vCPUs (Intel Xeon).", "r²SCAN+rVV10 first steps from several poses in the DFT code, 3 runs (133 atoms): 150 to 283 s each on 8 vCPUs (AMD EPYC).", "r²SCAN+rVV10 relaxation, 4 runs (133 atoms): 29 to 242 s each on 8 vCPUs (AMD EPYC).", "r²SCAN+rVV10 forces at displaced structures, for vibrations, in the DFT code (133 atoms): 1,836 s on 8 vCPUs (Intel Xeon).", "r²SCAN+rVV10 single point, 2 runs (133 atoms): 226 to 576 s each on 8 vCPUs (Intel Xeon).", "rev-vdW-DF2 and RPBE single points (133 atoms): 57 s on 8 vCPUs (Intel Xeon).", "HSE06 single point (133 atoms): 844 s on 8 vCPUs (Intel Xeon).", "ωB97M-V single point (133 atoms): 2,099 s on 8 vCPUs (Intel Xeon)."]}